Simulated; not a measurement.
{"formula": "Ca3USc2P6", "space_group": "C2/m", "property": "relaxed structure and formation energy", "method": {"name": "r²SCAN", "program": "dft", "known_error": "On compounds of Pa to Cm in our tests, with or without rVV10, it missed over 50 measured formation enthalpies by 0.07 to 0.08 eV per atom and 147 volumes by 2.2% on average. Its competing phases and elements may have used any of our builds. Put on one zero, their energies agreed within 0.13 meV per atom in nine of ten, but about one magnetic run in fifty ended in another state."}, "notes": ["A learned potential took the relaxation's first steps, and DFT finished it. No distortion of lower symmetry was looked for, except any that an order of spins or orbitals brings, so the crystal may be unstable against one.", "The values with spin–orbit coupling rest on a further run, with no atom moved. All the others leave it out. With Pa to Cm we haven't tested the coupling's effect on the formation energy against measurement, and it can differ much between functionals and between programs.", "The hull is built from a list of measured and predicted phases of these elements, in the same method. Most of those were relaxed by a learned potential and then loosely by DFT, which in a few left the potential's cell as it was.", "In our tests the cohesive energies of 22 transition metals missed by 0.4 eV per atom on average, and a compound carries its elements' errors in proportion.", "In our tests the cohesive energies of Th to Cm missed by up to 1 eV per atom.", "A label such as Ca1 counts that element's sites, in the structure's order.", "Our list of phases has no other structure of this formula, so none was compared.", "Uranium has no stable isotope, so this crystal is radioactive.", "With spin–orbit coupling a gap in r²SCAN is usually too narrow, so it needn't be nearer the real one than the gap without."], "structure": {"cell": {"a": 6.801, "b": 11.773, "c": 6.976, "beta": 108.91}, "sites": [["Ca", "2a", 0, 0, 0], ["Ca", "4g", 0, 0.3317, 0], ["U", "2d", 0, 0.5, 0.5], ["Sc", "4h", 0, 0.1664, 0.5], ["P", "4i", 0.246, 0, 0.7204], ["P", "8j", 0.2378, 0.336, 0.7218]], "relaxed_in": "r²SCAN", "before_relaxation": {"source": "a calculated one from the Alexandria database", "space_group": "C2/m", "cell": {"a": 6.802, "b": 11.779, "c": 6.975, "beta": 108.93}, "sites": [["Ca", "2a", 0, 0, 0], ["Ca", "4g", 0, 0.3316, 0], ["U", "2d", 0, 0.5, 0.5], ["Sc", "4h", 0, 0.1664, 0.5], ["P", "4i", 0.2454, 0, 0.7204], ["P", "8j", 0.2379, 0.3357, 0.7216]]}}, "values": {"formation_energy_eV_per_atom": -1.43, "energy_above_hull_meV_per_atom": 32, "cohesive_energy_eV_per_atom": 4.77, "band_gap_eV": 0.86, "gap_is_direct": false, "least_direct_gap_eV": 0.98, "density_g_per_cm3": 3.99, "volume_Å3_per_atom": 22.01, "magnetic_order": "none", "formation_energy_with_spin_orbit_eV_per_atom": -1.446, "band_gap_with_spin_orbit_eV": 0.68, "least_direct_gap_with_spin_orbit_eV": 0.71, "dimensions_of_bonding": 3, "is_polar": false, "nearest_neighbours_Å": {"U–P": 2.66, "Sc–P": 2.71, "Ca–P": 2.9}, "neighbours": {"Ca1": "6 P (4 at 2.90 and 2 at 2.95 Å) [CaP₆ octahedron, angles 83 to 97°]", "Ca2": "6 P (2 at 2.90, 2 at 2.92 and 2 at 2.93 Å) [CaP₆ octahedron, angles 83 to 96°]", "U": "6 P (2 at 2.66 and 4 at 2.67 Å) [UP₆ octahedron]", "Sc": "6 P (4 at 2.71 and 2 at 2.72 Å) [ScP₆ octahedron, angles 85 to 94°]", "P1": "1 U at 2.66 Å, 2 Sc at 2.71 Å and 3 Ca (2 at 2.92 and 1 at 2.95 Å)", "P2": "1 U at 2.67 Å, 2 Sc at 2.71 and 2.72 Å and 3 Ca (2 at 2.90 and 1 at 2.93 Å)"}, "shortest_distances_of_other_pairs_Å": {"Ca–Ca": 3.9, "Sc–Sc": 3.92, "U–Sc": 3.92, "Ca–Sc": 3.99}, "lowest_mixture_of_other_formulas": [{"formula": "Ca2UP3", "space_group": "C2/m", "share_of_atoms": 0.5, "formation_energy_eV_per_atom": -1.368, "structure_is_from": "Alexandria"}, {"formula": "ScP", "space_group": "Fm-3m", "share_of_atoms": 0.333, "formation_energy_eV_per_atom": -1.693, "structure_is_from": "the Materials Project"}, {"formula": "CaP", "space_group": "P-62m", "share_of_atoms": 0.167, "formation_energy_eV_per_atom": -1.283, "structure_is_from": "the Materials Project"}], "energy_above_that_mixture_meV_per_atom": 32}, "notes_on_the_results": {"notes": ["Through its 6 P, each Ca shares edges with 6 Ca, 2 U and 4 Sc, and corners with 2 U and 4 Sc. Through its 6 P, U shares edges with 6 Ca and 6 Sc, and corners with 6 Ca. Through its 6 P, Sc shares edges with 6 Ca, 3 U and 3 Sc, and corners with 6 Ca.", "The formation energy is relative to fcc Ca, α-U, hcp Sc (ferromagnetic in r²SCAN, unlike the real metal; the moments lower that metal by about 40 meV per Sc atom) and black P (measured enthalpies usually start from red P or else from white P, which lies higher).", "No moments survive from a start with parallel spins.", "The band gap is indirect, from Γ to a point near k = (0.64, 0.04, −0.35). The least direct gap lies at a point near k = (0.43, 0.17, −0.32). Here k is in the reciprocal axes of the conventional cell.", "At its size, the gap in r²SCAN is typically 20 to 40% too narrow, by our tests, and can be under half the real one."]}, "run_times": {"relaxation_and_ground_state": ["The learned potential PET-OMat, first guess at the structure, which DFT may not use (12 atoms): 7 s on 4 vCPUs (Intel Xeon).", "r²SCAN single point, 3 runs (12 atoms): from 15 s (32 k-points, spin-polarised) to 44 s (160 k-points) on 4 vCPUs, summing to 79 s.", "r²SCAN single point (12 atoms, 192 k-points): 35 s on 16 vCPUs (Intel Xeon).", "r²SCAN relaxation (12 atoms, 84 k-points, 5 steps): 25 s on 16 vCPUs (AMD EPYC).", "r²SCAN single point with band energies, 2 runs (12 atoms, 100 k-points): 9 s (bands at 151 k-points) and 9 s (bands at 42 k-points) on 16 vCPUs (AMD EPYC).", "r²SCAN single point with band energies, 2 runs (12 atoms, 100 k-points): 31 s (bands at 17 k-points) and 37 s (bands at 27 k-points) on 4 vCPUs.", "r²SCAN+SOC single point with band energies, 2 runs (12 atoms, 45 k-points): 14 s (bands at 12 k-points) and 15 s (with a search for the band edges over many further k-points) on 16 vCPUs.", "Together these used 39 vCPU-minutes."]}}